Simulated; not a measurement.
{"title": "A matched pair for the selective deposition of Ru: Ru(EtCp)(dmpd), with no inhibitor, on Ru(0001) and on ZrO₂", "precursor": "Ru(EtCp)(dmpd) [(2,4-dimethylpentadienyl)(ethylcyclopentadienyl)ruthenium]", "co-reactant": "H₂ [hydrogen]", "series": ["Selective deposition: each precursor, with no inhibitor, on two surfaces. The first is bare Ru(0001), and the second is hydroxylated monoclinic ZrO₂(-111), with 4.5 bridging OH per nm²", "Selective deposition: Ru(EtCp)(dmpd) [(2,4-dimethylpentadienyl)(ethylcyclopentadienyl)ruthenium], with no inhibitor, on two surfaces. The first is bare Ru(0001), and the second is each member in turn"], "method": "Plane-wave PAW DFT, on periodic slabs. Learned potentials quenched any glass and proposed the poses and paths, and r²SCAN+rVV10 refined the lowest, so it gives the structures, bond lengths and charges. The other functionals' energies are single points on those structures, with hybrids only where the slab has a gap. A lower pose or path may exist, and only a few sorts of first reaction were searched.", "known_errors": "Such calculations failed our test of whether they predict a measured selectivity. A kinetic rule, which we fixed beforehand, turned their energies into a call of growth on one surface, on the other, or with no selectivity. It was right for 22 of 50 published cases (44%), where always saying “no selectivity” is right for 25. Of the 25 selective cases it got 6 and had 3 backwards, and it called 9 of the other 25 selective. Where all the functionals agreed it was right for 19 of 38. On 24 further cases it got 11, as does that same guess. This tests the slabs, the energies and that rule together, and says nothing of any one energy's accuracy. The simpler comparisons of rates that are given here weren't tested themselves, and neither they nor the methods' agreement should be read as a forecast of whether or where a film grows. Each surface is one small, ideal patch, which is taken to stay as it is. A rate is that of the most reactive site that was found, however scarce, so a face with few such sites can seem as reactive as one with many. Steps, grain boundaries, dirt, later reactions, the precursor's decomposition in the gas and the growth of nuclei are left out, so a ratio of first steps' rates isn't a film's selectivity. This method's transition states missed our check against measurements: r²SCAN+rVV10 put 18 of 19, mostly of small molecules on silicon and metals, lower against the gas than experiments do, and was off by 0.38 eV on average (76% of their mean size, or 3.7 decades in a rate at 250 °C), and rev-vdW-DF2 by 0.30 eV (59%). A second check judged r²SCAN+rVV10's mean errors by pass marks that we fixed beforehand. Its measurements are mostly of small molecules, and its desorptions mostly of weakly bound ones, near 200 K. The 55 free-energy barriers to desorption from metals were 22% off, mostly too high, which passes, but is no better than guessing one value for all (rev-vdW-DF2 was 30% off, mostly too low, and misses). Without Au and Ag r²SCAN+rVV10's error is 32%, which would miss. The 31 on bare oxides and graphite were 18% off, which passes (rev-vdW-DF2 was 29% off, and misses). The 20 prefactors of desorption were 1.5 decades off, mostly too high, which only just passes, but is no better than guessing one value for all. The 16 free-energy barriers to a first reaction on metals were 26% off, mostly too low, which misses (rev-vdW-DF2 was 26% off, mostly too low, and misses). The 14 free-energy barriers to a layer's decomposition on metals were 51% off, mostly too high, which misses, and is no better than guessing one value for all (rev-vdW-DF2 was 50% off, and misses). The worst was four times too high, in a perfect layer that left its fragments no free site, and 3 more layers gave no value. The 10 chances that a precursor reacts at a collision were 4.2 decades off, too high in 8, which misses, and is no better than guessing one value for all (rev-vdW-DF2 was 4.0 decades off, too high in 8, and misses). About half of those references are our estimates from the dose that saturates a face, whereas the calculation is for its best site. The 12 chances that H₂ or CH₄ reacts at a collision with a metal were 1.6 decades off, too high in 12, which passes (rev-vdW-DF2 was 1.0 decades off, too high in 10, and passes). The 43 full layers' densities were 27% off, which misses. On metals the outcome was right for 42 of 43 molecules that react on heating, and 18 of 27 that leave whole, which misses. Another 5 of its slowest cases hadn't ended. No rate was checked for a precursor of Mo, Ru or Hf, on a native oxide, or for any precursor on a layer.", "definitions": "Energies are electronic ones, in eV, with no zero-point term. A binding energy, a top and a reaction energy count from the surface and the molecule apart, and are negative where they lie lower. A reaction's top is its highest saddle, or what stands in for one, and its products may lie higher still. Its barrier is that top above the whole molecule's bound state, as it's given. No barrier was searched between that state and the gas or a path's start, so the desorption barrier is taken as the binding's size. A reaction's values are those of the site where its path was followed, and its product may lie lower at another. A table of the fastest reaction's rates takes each method's own fastest at each temperature. A star marks what is bound to the surface, and ·H a molecule or ligand that has taken up a hydrogen.", "rates": {"about": "Rates are by transition-state theory, from each named method's energies on r²SCAN+rVV10's structures, with a value for each temperature. The spread is the range of the methods' logarithms. rev-vdW-DF2 and optB88-vdW are close kin, so their agreement shows little. Gases are ideal, with their translation, rigid rotation, symmetry number and spin. Calculated vibrations are r²SCAN+rVV10's harmonic ones, of the whole molecule and of the surface's light atoms that it engages. A small imaginary one counts as real, and any under 50 cm⁻¹ is raised to that. Estimated vibrations come from a rule of ours, which turns a gas's rigid motions into soft vibrations and is fitted to calculated ones, so their prefactors are only typical ones. On 919 calculated states, most of them outside that fit, it misses the free energy's thermal part by 12% on average (about 13-fold in a rate at 280 °C), and by far more with bulky ligands, so it's shifted to match a like calculated state where there is one. Where H₂ meets a precursor's fragment, the estimate for a top or an added product is instead the median of the like calculated ones, which misses those by 7% on average. Every site is taken to cover 0.2 nm², to match the calculated one, to ignore its neighbours and to trap each molecule that strikes it while it's empty. Desorption follows from that by detailed balance. “At once” marks a constant over kT/h, about 10¹³ s⁻¹, where this theory fails and no spread is given. A reaction's rate is how fast an unreacted site is converted for good, if that were its only reaction. A product can fall back until its by-product leaves, or until a further step uses it up, which is assumed to take a second. Only the time that a site spends unreacted is counted, so a rate can exceed that step's. An H atom that splits off an arriving molecule on a metal is assumed not to return. The rate includes the wait for a molecule, so it can't exceed the collisions, and methods that all reach that limit may still differ on the barrier. Tunnelling, other conformers and a weakly bound molecule's free gliding are left out, so the spread isn't the whole error. These are single steps on an ideal face, and not rates of growth.", "celsius": [150, 250, 350], "pressures_Pa": {"precursor": 10, "co-reactant": 100}}, "surfaces": {"Ru(0001)": {"is": "bare Ru(0001)", "work_function_eV": {"r²SCAN+rVV10": 5.15}}, "ZrO₂": {"is": "hydroxylated monoclinic ZrO₂(-111), with 4.5 bridging OH per nm²", "note": "Every OH bridges two Zr, whereas half of those on the like face of HfO₂ are terminal, so the two differ in their sites as well as their cation.", "slab's_band_edges_from_the_vacuum_eV": {"r²SCAN+rVV10": {"highest_filled": -6.52, "lowest_empty": -2.09}, "HSE06-D3(BJ)": {"highest_filled": -7.22, "lowest_empty": -1.67}}}}, "precursor_on_the_clean_surfaces": {"Ru(0001)": {"cell": "1.01 nm², 64 atoms before the gas, 3×3 k-points and 510 eV", "doubts": ["Some of these results are doubtful; see the notes after them."], "whole_molecule": {"held_by": "3 bonds between its Ru and the face's Ru and 7 bonds between its C and the face's Ru", "shortest_distances_Å": {"its Ru to the face's Ru": 2.6, "its C to the face's Ru": 2.1}, "its_most_stretched_bond": "Ru–C, by 100%", "bader_charge_of_the_bound_molecule_e": -0.73, "binding_energy_eV": {"r²SCAN+rVV10": -3.23, "rev-vdW-DF2": -2.71, "optB88-vdW": -2.52, "spread": "0.71 eV (22%)"}, "vibrations": "calculated", "desorption": {"log10_prefactor_per_second_at_250_C": 19.5, "log10_rate_constant_per_second": {"r²SCAN+rVV10": [-21.1, -13.4, -8.1], "rev-vdW-DF2": [-14.9, -8.3, -3.9], "optB88-vdW": [-12.7, -6.5, -2.3], "spread": [8.4, 6.9, 5.8]}}}, "fastest_reaction_by_r²SCAN+rVV10_at_250_C": {"equation": "Ru(EtCp)(dmpd) → C₁₄H₁₉Ru* + H*, by C–H scission", "doubts": ["Its top is the highest structure on the lowest way through all that DFT's search calculated, and may be no true saddle.", "Some of these results are doubtful; see the notes after them."], "sort": "scission of one of its C–H bonds", "lengths_at_its_top_Å": {"C–H, parting": 1.54}, "bader_charge_of_the_gas's_atoms_at_its_end_e": -1.09, "barrier_eV": {"r²SCAN+rVV10": 0.22, "rev-vdW-DF2": 0.22, "optB88-vdW": 0.28, "spread": "0.06 eV (27%)"}, "top_eV": {"r²SCAN+rVV10": -3.01, "rev-vdW-DF2": -2.49, "optB88-vdW": -2.24, "spread": "0.77 eV (26%)"}, "reaction_energy_eV": {"r²SCAN+rVV10": -3.53, "rev-vdW-DF2": -2.98, "optB88-vdW": -2.74, "spread": "0.79 eV (22%)"}, "vibrations": "calculated", "log10_prefactor_per_second_at_250_C": 13.0, "notes_on_the_results": {"doubts": ["An approximate top stands in for its transition state, so its rate is rough."]}}, "log10_rate_of_the_fastest_reaction_per_site_per_second": {"r²SCAN+rVV10": [4.2, 4.1, 4.1], "rev-vdW-DF2": [4.2, 4.1, 4.1], "optB88-vdW": [4.2, 4.1, 4.1], "spread": [0.0, 0.0, 0.0]}, "notes_on_the_results": {"doubts": ["The bound molecule comes within 2.5 Å of its periodic image, so its energy includes that contact.", "The bound molecule has a bond far longer than in the gas (Ru–C, by 100%), so it's only loosely called whole. Its binding, and the barriers that count from it, are those of a molecule that has already opened or partly come apart."]}}, "ZrO₂": {"cell": "1.33 nm², 126 atoms before the gas, 1×1 k-points and 540 eV", "whole_molecule": {"held_by": "1 bond between its C and the face's Zr", "shortest_distances_Å": {"its C to the face's Zr": 2.88}, "bader_charge_of_the_bound_molecule_e": 0.01, "binding_energy_eV": {"r²SCAN+rVV10": -1.05, "rev-vdW-DF2": -0.84, "optB88-vdW": -1.12, "HSE06-D3(BJ)": -1.25, "ωB97M-V": -1.15, "spread": "0.41 eV (39%)"}, "vibrations": "calculated", "desorption": {"log10_prefactor_per_second_at_250_C": 18.1, "log10_rate_constant_per_second": {"r²SCAN+rVV10": [7.0, 9.1, 10.5], "rev-vdW-DF2": [9.4, 11.1, 12.2], "optB88-vdW": [6.1, 8.4, 10.0], "HSE06-D3(BJ)": [4.6, 7.2, 8.9], "ωB97M-V": [5.8, 8.2, 9.7], "spread": [4.8, 3.9, 3.3]}}}, "fastest_reaction_by_r²SCAN+rVV10_at_250_C": {"equation": "O–H* + Ru(EtCp)(dmpd) → O–Ru(EtCp)* + Hdmpd", "sort": "exchange of its dmpd with the face's O–H", "lengths_at_its_top_Å": {"O–H, parting": 0.97, "H–C, forming": 2.05, "Ru–O, forming": 2.92}, "barrier_eV": {"r²SCAN+rVV10": 1.48, "rev-vdW-DF2": 1.4, "optB88-vdW": 1.37, "HSE06-D3(BJ)": 1.45, "ωB97M-V": 1.62, "spread": "0.25 eV (17%)"}, "top_eV": {"r²SCAN+rVV10": 0.43, "rev-vdW-DF2": 0.56, "optB88-vdW": 0.25, "HSE06-D3(BJ)": 0.2, "ωB97M-V": 0.47, "spread": "0.36 eV (84%)"}, "desorption_barrier_of_the_by_product_eV": {"r²SCAN+rVV10": 0.82, "rev-vdW-DF2": 0.76, "optB88-vdW": 0.89, "HSE06-D3(BJ)": 0.72, "ωB97M-V": 0.71, "spread": "0.18 eV (22%)"}, "vibrations": "calculated", "log10_prefactor_per_second_at_250_C": 14.2}, "log10_rate_of_the_fastest_reaction_per_site_per_second": {"r²SCAN+rVV10": [-5.8, -4.8, -4.0], "rev-vdW-DF2": [-7.3, -5.9, -5.0], "optB88-vdW": [-3.7, -3.0, -2.5], "HSE06-D3(BJ)": [-3.2, -2.5, -2.1], "ωB97M-V": [-6.4, -5.2, -4.3], "spread": [4.1, 3.4, 2.9]}, "other_reactions": [{"equation": "O–H* + Ru(EtCp)(dmpd) → O–Ru(dmpd)* + EtCpH", "doubts": ["Some of these results are doubtful; see the notes after them."], "r²SCAN+rVV10": {"top_eV": 0.68}, "notes_on_the_results": {"doubts": ["On its path the molecule comes near its periodic image, so the values include that contact."]}}]}}, "co_reactant_on_the_clean_surface": {"Ru(0001)": {"cell": "1.01 nm², 64 atoms before the gas, 3×3 k-points and 510 eV", "doubts": ["Some of these results are doubtful; see the notes after them."], "whole_molecule": {"held_by": "2 bonds between its H and the face's Ru", "shortest_distances_Å": {"its H to the face's Ru": 1.7}, "its_most_stretched_bond": "H–H, by 28%", "bader_charge_of_the_bound_molecule_e": -0.07, "binding_energy_eV": {"r²SCAN+rVV10": -0.68, "rev-vdW-DF2": -0.51, "optB88-vdW": -0.43, "spread": "0.25 eV (37%)"}, "vibrations": "calculated", "desorption": {"log10_prefactor_per_second_at_250_C": 14.7, "log10_rate_constant_per_second": {"r²SCAN+rVV10": [7.1, 8.5, 9.5], "rev-vdW-DF2": [9.1, 10.2, 10.9], "optB88-vdW": [10.1, 11.0, 11.6], "spread": [3.0, 2.5, 2.1]}}}, "fastest_reaction_by_r²SCAN+rVV10_at_250_C": {"equation": "H₂ → H* + H*", "doubts": ["Some of these results are doubtful; see the notes after them."], "sort": "scission of its H–H bond", "lengths_at_its_top_Å": {"H–H, parting": 1.17}, "bader_charge_of_the_gas's_atoms_at_its_end_e": -0.56, "barrier_eV": {"r²SCAN+rVV10": 0.02, "rev-vdW-DF2": 0.03, "optB88-vdW": 0.04, "spread": "0.02 eV"}, "top_eV": {"r²SCAN+rVV10": -0.66, "rev-vdW-DF2": -0.48, "optB88-vdW": -0.38, "spread": "0.28 eV (42%)"}, "reaction_energy_eV": {"r²SCAN+rVV10": -1.38, "rev-vdW-DF2": -1.17, "optB88-vdW": -1.04, "spread": "0.34 eV (25%)"}, "vibrations": "calculated", "notes_on_the_results": {"doubts": ["By r²SCAN+rVV10 at 250 °C its H could return within a second, so its rate holds only if that H is carried off."]}}, "log10_rate_of_the_fastest_reaction_per_site_per_second": {"r²SCAN+rVV10": [6.3, 6.2, 6.2], "rev-vdW-DF2": [6.3, 6.2, 6.2], "optB88-vdW": [6.3, 6.2, 6.2], "spread": [0.0, 0.0, 0.0]}, "notes_on_the_results": {"doubts": ["The bound molecule has a bond far longer than in the gas (H–H, by 28%), so it's only loosely called whole."]}}}, "co_reactant_on_what_the_precursor_leaves_at_250_C": {"ZrO₂": {"the_fragment": "It's the product of O–H* + Ru(EtCp)(dmpd) → O–Ru(EtCp)* + Hdmpd. The fragment is taken as given. By r²SCAN+rVV10 at 250 °C and 10 Pa it forms at 10^-4.8 s⁻¹ for each site. An atom that is called the face's may be the fragment's.", "cell": "1.33 nm², 142 atoms before the gas, 1×1 k-points and 540 eV", "doubts": ["Some of these results are doubtful; see the notes after them."], "whole_molecule": {"held_by": "no bond or hydrogen bond, going by distances", "shortest_distances_Å": {"its H to the face's Zr": 2.68}, "bader_charge_of_the_bound_molecule_e": 0.0, "binding_energy_eV": {"r²SCAN+rVV10": -0.15, "rev-vdW-DF2": -0.1, "optB88-vdW": -0.14, "HSE06-D3(BJ)": -0.17, "ωB97M-V": -0.16, "spread": "0.07 eV (47%)"}, "vibrations": "calculated", "desorption": {"log10_rate_constant_per_second": {"r²SCAN+rVV10": ["at once", "at once", "at once"], "rev-vdW-DF2": ["at once", "at once", "at once"], "optB88-vdW": ["at once", "at once", "at once"], "HSE06-D3(BJ)": ["at once", "at once", "at once"], "ωB97M-V": ["at once", "at once", "at once"]}}}, "fastest_reaction_by_r²SCAN+rVV10_at_250_C": {"equation": "Ru(EtCp)* + H₂ → RuH(EtCp)* + H*, with that H on an atom that held the fragment", "doubts": ["Some of these results are doubtful; see the notes after them."], "sort": "scission of its H–H bond across the fragment's bond to the face", "lengths_at_its_top_Å": {"H–H, parting": 0.9, "H–O, forming": 1.52, "Ru–H, forming": 1.88}, "bader_charge_of_the_gas's_atoms_at_its_end_e": 0.17, "barrier_eV": {"r²SCAN+rVV10": 0.55, "rev-vdW-DF2": 0.62, "optB88-vdW": 0.67, "HSE06-D3(BJ)": 0.51, "ωB97M-V": 0.53, "spread": "0.16 eV (29%)"}, "top_eV": {"r²SCAN+rVV10": 0.4, "rev-vdW-DF2": 0.51, "optB88-vdW": 0.53, "HSE06-D3(BJ)": 0.34, "ωB97M-V": 0.37, "spread": "0.19 eV (48%)"}, "reaction_energy_eV": {"r²SCAN+rVV10": -0.89, "rev-vdW-DF2": -0.68, "optB88-vdW": -0.65, "HSE06-D3(BJ)": -1.07, "ωB97M-V": -1.09, "spread": "0.44 eV (49%)"}, "vibrations": "calculated", "log10_prefactor_per_second_at_250_C": 11.7, "notes_on_the_results": {"doubts": ["By r²SCAN+rVV10 at 250 °C its product mostly falls back, so its rate rests on the assumed further step, and would be higher if that is quicker."]}}, "log10_rate_of_the_fastest_reaction_per_site_per_second": {"r²SCAN+rVV10": [-1.8, -2.2, -3.3], "rev-vdW-DF2": [-3.3, -4.2, -5.1], "optB88-vdW": [-3.6, -4.5, -5.3], "HSE06-D3(BJ)": [-0.9, -0.6, -1.9], "ωB97M-V": [-1.3, -0.6, -1.7], "spread": [2.7, 3.9, 3.6]}, "other_reactions": [{"equation": "Ru(EtCp)* + H₂ → RuH* + EtCpH", "r²SCAN+rVV10": {"top_eV": 0.34, "reaction_energy_with_the_by_product_in_the_gas_eV": 2.98}, "notes_on_the_results": {"doubts": ["At 250 °C its product mostly falls back."]}}], "notes_on_the_results": {"doubts": ["The face has rearranged under the bound molecule, in that 1 of its Zr–O bonds parted. The binding includes that, and no barrier to it was searched for.", "D3's coefficients for Ru switch near these structures, by a step of about 0.11 eV for each such atom, so HSE06-D3(BJ)'s values are less sure."]}}}, "comparison": {"about": "These are calculated steps on ideal slabs, and no forecast of whether or where a film grows, even where the methods agree. A rule that we built on such steps called 22 of 50 published cases of selective deposition rightly (44%), where always saying “no selectivity” gets 25. What follows comes from the same states as the rates above. The precursor's uptake is how often an empty site gains it for at least a second. Where the bound molecule stays that long, every collision is assumed to count, less any that a calculated saddle before that state turns back. Otherwise it's the collisions times the chance of its likeliest reaction that leaves its central atom there. It has a range where a product can fall back or carry that atom off, or where the whole molecule, if it ignored its neighbours, would fill most sites but leaves within a second, as the further step that uses that state up takes a second or no time. Where r²SCAN+rVV10 has a by-product leave within that second, its calculated exit is the further step, and gives no range.", "log10_of_the_precursor's_uptake_on_Ru(0001)_over_that_on_ZrO₂": {"r²SCAN+rVV10": [10.0, 8.9, 8.1], "rev-vdW-DF2": [11.5, 10.1, 9.1], "optB88-vdW": [7.9, 7.2, 6.6], "spread": [3.6, 2.9, 2.5]}, "at_250_C": "By r²SCAN+rVV10, on Ru(0001) the precursor binds by 3.2 eV and stays, and is assumed to be taken up at every collision, which is an upper limit, as any barrier on its way in is left out. On Ru(0001) its bound state already has a bond far longer than in the gas, and so is partly reacted. On ZrO₂ the precursor is taken up by reacting (O–H* + Ru(EtCp)(dmpd) → O–Ru(EtCp)* + Hdmpd), at about 10^-5 s⁻¹. Its calculated uptake is at least tenfold faster on Ru(0001) by all 3 methods."}}